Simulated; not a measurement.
{"formula": "Cu2CdSiTe2S2", "space_group": "Fmm2", "property": "point defect", "of": {"defect": "F on S's site"}, "method": {"name": "r²SCAN supercell at one k-point, searched from several starting structures in PBEsol, corrected for its size, and set against HSE06's band edges", "program": "VASP 6.6.1, with our DFT code for the band edges and the permittivity, and pydefect 0.10.1 for the correction"}, "notes": ["Charges from +1 to −1 were calculated, in a supercell of 48 atoms whose images lie 10.7 Å apart. There, at one mean-value k-point, away from Γ, VASP relaxed eleven defect structures with PBEsol, and then, with r²SCAN, the best at each charge that the defect held. A relaxation stops, often at its first step in the second functional, once it is predicted to gain under 4 meV more in the first or 8 meV in the second, and that gain is counted. One that runs out of steps may have up to 50 meV left. The size correction (after Kumagai and Oba) uses a static permittivity of 10.9 to 12.3 by axis.", "Only the nearest neighbours are listed, so longer bonds may be left out.", "The remaining notes are on the crystal's structure and ground state.", "r²SCAN puts Cu's and Ag's filled d levels too high, so such a compound's gap is typically 0.6 to 1.1 eV too narrow, and can close."], "caution": "Some of these results are doubtful; see the notes after them.", "values": {"host_band_gap_eV": 1.17, "stable_charges": [1, 0], "transition_levels": [{"charges": "+1/0", "above_valence_band_eV": 1.15, "below_conduction_band_eV": 0.02, "kind": "shallow donor"}], "formation_energy_with_fermi_level_at_valence_band_top_eV": {"+1": 0.62, "0": 1.77, "-1": 3.4}, "formation_energy_with_fermi_level_in_mid_gap_eV": 1.2, "growth_for_these_energies": {"favours_the_defect": "most", "chemical_potentials_from_elements_at_0_K_eV": {"F": -4.16, "S": -1.0}, "in_equilibrium_with": ["the phases into which the crystal would decompose, in its place", "solid Cu₄Si from our own calculations", "solid SiS₂ from the Materials Project", "solid Cu₅Si₂S₇ (structure by analogy)", "solid SiF₄ from the Materials Project"]}}, "structure": {"cell": {"a": 8.194, "b": 8.265, "c": 11.006}, "sites": [["Cu", "8b", 0.25, 0.25, 0], ["Cd", "4a", 0, 0, 0.2079], ["Si", "4a", 0, 0, 0.7114], ["Te", "8c", 0, 0.231, 0.859], ["S", "8d", 0.2143, 0, 0.5947]], "relaxed_in": "r²SCAN", "starting_structure": "a calculated one from the Open Quantum Materials Database"}, "ground_state": {"method": "r²SCAN", "program": "our DFT code", "energy_above_hull_meV_per_atom": 77, "magnetic_order": "none"}, "notes_on_the_results": {"notes": ["Aligned by the mean electrostatic potential, HSE06's valence-band top lies 0.47 eV below r²SCAN's, and its conduction-band bottom 0.06 eV above r²SCAN's, whose gap is 0.64 eV with the supercell's settings. These values leave out spin–orbit coupling, which narrows the ground state's gap by 0.02 eV. Unless it is said below, a deep level stays put while those edges move, so its depth changes by that edge's shift.", "The level (+1/0) is shallow: no deeper state of its electron was found by a search that began in PBEsol, and a hydrogen-like model with a calculated band mass of 0.21 free-electron masses binds it by roughly 0.021 eV. No negative state was found to be stable in the gap (though the crossing (+1/−1) lies only 0.22 eV inside the conduction band).", "At a charge of +1, it has 1 Si at 1.62 Å, where S had 1 Si at 2.18 Å, 2 Cu at 2.33 Å and 1 Cd at 2.65 Å (of which 2 Cu are now 3.48 to 3.60 Å away and 1 Cd is now 3.87 Å away), and lies 0.8 Å off the site, and 2 Cu atoms have moved 0.9 Å away from the defect's site.", "At a charge of −1 it or the atoms near it can rearrange, but the best such structure that was found misses being stable by 0.46 eV where it comes nearest: it has 1 Cu at 2.04 Å and 1 Cd at 2.15 Å, where S had 1 Si at 2.18 Å, 2 Cu at 2.33 Å and 1 Cd at 2.65 Å (of which 1 Cu is now 3.79 Å away and 1 Si is now 2.90 Å away), and lies 1.2 Å off the site, and one Cu atom has moved 0.8 Å away from the defect's site.", "These energies put the crystal 77 meV per atom above its competing phases of other formulas, so it is taken as level with them, which narrows the chemical potentials' range or fixes them.", "F₂ is taken as no richer than at 1000 K and 1 bar, and all else is at 0 K. No growth is in equilibrium with so unstable a crystal. Its own atoms' chemical potentials are on average 0.08 eV higher than those that are used, and one element's may be many times that, which would shift the formation energies, but not the levels."], "on_the_method": {"known_error": "Twenty donors' levels were 0.15 eV from measured ones on average, but the seven deeper than 0.1 eV were 0.4 off and the worst 1.4; formation energies were 0.5 eV off for Schottky and Frenkel pairs, nearly all in halides, and a like calculation of neutral oxygen vacancies was 0.8 eV off."}}, "run_times": {"this_property": ["Our DFT code, r²SCAN single point (8 atoms, 4×4×4 k-mesh): 12 s on 4 vCPUs (AMD EPYC).", "Our DFT code, HSE06 single point with band energies (8 atoms, 75 k-points, bands at 1 k-point): 56 s on 16 vCPUs (AMD EPYC).", "Our DFT code, r²SCAN single point with band energies (8 atoms, 5×5×5 k-mesh, bands at 4 k-points): 17 s on 4 vCPUs (AMD EPYC).", "Our DFT code, r²SCAN DFPT Γ-point phonons, permittivity and Born charges with their ground state (8 atoms, 200 k-points, further k-points of its own for the field's response): 84 s on 16 vCPUs (AMD EPYC).", "pydefect, finite-size charge corrections, 10 runs: 2 to 3 s each on 4 vCPUs (AMD EPYC), summing to 22 s.", "Its runs, timed or not, include those on the perfect crystal, and any on an element, but not those behind its hull of competing phases."]}}